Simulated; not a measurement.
{"formula": "Sc6WO12", "space_group": "R-3", "property": "surface energy and band edges", "of": {"face": "(1 1 -2 0)", "termination": "Sc, with O at 0.26 Å, O at 0.56 Å, Sc at 0.85 Å and O at 1.04 Å beneath it as cut"}, "method": {"name": "r²SCAN on a slab, with HSE06 for the band edges that are marked so", "program": "dft", "known_error": "In our tests on ten faces, ionisation energies were on average 0.4 eV off in HSE06 and 0.8 in r²SCAN, and up to 1.1 and 1.7 too low (MgO), and seven faces' affinities 0.3 and 0.4 eV off on average, and up to 0.9 and 1.2; the surface energy is untested."}, "notes": ["The cut breaks 25.8 Sc–O (2.09 to 2.70 Å) bonds per nm², for the two new faces together.", "The slab is bare and stoichiometric. A learned potential (PET-OMat) chose its cut and starting positions, from which r²SCAN relaxed it, with its middle held. A reconstruction may have been missed.", "The values leave out spin–orbit coupling.", "The remaining notes are on the crystal's structure and ground state.", "In a wide-gap oxide of Ti, V, Nb, Ta, Mo or W, the gap in r²SCAN is typically 0 to 15% below the measured edge of absorption, by our tests."], "structure": {"cell": {"a": 9.242, "c": 8.728}, "sites": [["Sc", "18f", 0.0331, 0.2498, 0.639], ["W", "3a", 0, 0, 0], ["O", "18f", 0.0243, 0.1847, 0.8796], ["O", "18f", 0.0242, 0.2169, 0.3945]], "relaxed_in": "r²SCAN", "starting_structure": "a calculated one from the Materials Cloud three-dimensional crystals database, as copied in the data set Massive Atomic Diversity", "slab": {"atoms": 95, "thickness_A": 23.1, "surface_cell": {"a": 6.08, "b": 7.89, "gamma": 103.9}}}, "values": {"surface_energy_J_per_m2": 1.32, "ionisation_energy_eV": 5.3, "electron_affinity_eV": 1.67, "ionisation_energy_hse06_eV": 5.95, "electron_affinity_hse06_eV": 1.27, "gap_at_face_eV": 3.63, "tensile_surface_stress_averaged_over_directions_N_per_m": 0.3, "outer_atoms_move_out_from_slab_middle_A": {"Sc": -0.35}}, "ground_state": {"method": "r²SCAN", "program": "dft", "energy_above_hull_meV_per_atom": 0, "magnetic_order": "none"}, "run_times": {"this_property": ["The learned potential PET-OMat, first guess at the structure, which DFT may not use (19 atoms): 11 s on 4 vCPUs (Intel Xeon).", "The learned potential PET-OMat, screening and relaxations of candidate slabs, 3 runs (at most 128 atoms): from 1.8 min (1 face) to 7.5 min (14 faces) on 16 vCPUs (AMD EPYC), summing to 11 min.", "r²SCAN relaxation in a fixed cell, 6 runs (cell with vacuum): from 71 s (38 atoms, 9 k-points, 8 steps) to 4.0 min (114 atoms, 4 k-points, 8 steps) on 16 vCPUs, summing to 14 min.", "r²SCAN single point, 8 runs (cell with vacuum): from 12 s (76 atoms, 4 k-points) to 80 s (95 atoms, 12 k-points) on 16 vCPUs, summing to 4.4 min.", "r²SCAN single point, 4 runs: from 5 s (19 atoms, 81 k-points) to 40 s (38 atoms, 4 k-points, cell with vacuum) on 4 vCPUs, summing to 67 s.", "r²SCAN single point with band energies, 3 runs (cell with vacuum): from 53 s (57 atoms, 16 k-points, bands at 20 k-points) to 2.4 min (95 atoms, 12 k-points, bands at 20 k-points) on 16 vCPUs (AMD EPYC), summing to 5.6 min.", "r²SCAN single point with band energies, 2 runs (19 atoms, bands at 1 k-point): 7 s (3×3×3 k-mesh) and 10 s (54 k-points) on 4 vCPUs (Intel Xeon).", "HSE06 single point with band energies (19 atoms, 3×3×3 k-mesh, bands at 6 k-points): 1.7 min on 16 vCPUs (Intel Xeon).", "HSE06 single point, 3 runs (4 k-points, cell with vacuum): from 4.7 min (38 atoms) to 9.2 min (76 atoms) on 16 vCPUs, summing to 20 min.", "Together these used 15 vCPU-hours.", "These runs were for 3 cuts of its faces together."]}}